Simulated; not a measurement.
{"formula": "Ca3Ag2Al7", "space_group": "R-3m", "property": "plasma frequency and Fermi velocity", "method": {"name": "r²SCAN", "program": "The DFT code and BoltzTraP2 26.3.1", "known_error": "In our tests on 28 metals, its plasma frequencies missed the measured ones by 13% in the median and were mostly too high, most of all in the magnets Fe and FeSn, at 1.7 and 2.6 times the measured."}, "notes": ["BoltzTraP2 interpolated the bands from 1794 irreducible k-points. The sums over the Fermi surface are at 300 K, without spin–orbit coupling. The plasma frequency is Drude's, unscreened. All electrons are taken to have one mean free path λ, which isn't calculated. Correlations that make electrons heavier are left out."], "structure": {"cell": {"a": 5.602, "c": 26.72}, "sites": [["Ca", "3a", 0, 0, 0], ["Ca", "6c", 0, 0, 0.1435], ["Ag", "6c", 0, 0, 0.3355], ["Al", "3b", 0, 0, 0.5], ["Al", "18h", 0.1694, 0.8306, 0.4152]], "relaxed_in": "r²SCAN", "starting_structure": "a measured one from the Crystallography Open Database"}, "values": {"plasma_frequency_eV": 4.72, "rms_fermi_velocity_1e5_m_per_s": 6.82, "resistivity_times_mean_free_path_1e-16_ohm_m2": 16.1, "lowest_plasma_frequency_eV": 3.45, "highest_plasma_frequency_eV": 5.24, "resistivity_times_mean_free_path_along_best_axis_1e-16_ohm_m2": 13.5, "resistivity_times_mean_free_path_along_worst_axis_1e-16_ohm_m2": 26.5}, "ground_state": {"method": "r²SCAN", "program": "dft", "energy_above_hull_meV_per_atom": 0, "magnetic_order": "none"}, "notes_on_the_results": {"notes": ["The plasma frequency is 5.24 eV in the ab plane and 3.45 along c, with a root mean square of 4.72.", "The resistivity times λ is 13.5 × 10⁻¹⁶ Ω m² in the ab plane and 26.5 along c, with a harmonic mean of 16.1."]}, "run_times": {"this_property": ["r²SCAN single point with band energies (12 atoms, 196 k-points, bands at 42 k-points): 7 s on 4 vCPUs (AMD EPYC).", "r²SCAN single point with band energies, 8 runs (12 atoms, 196 k-points): from 11 s (bands at 98 k-points) to 72 s (bands at 1,794 k-points) on 16 vCPUs, summing to 3.1 min.", "BoltzTraP2, band interpolation and Boltzmann transport, 5 runs (12 atoms, 5 bands): from 6 s (42 irreducible k-points) to 20 s (1,794 irreducible k-points) on 4 vCPUs (Intel Xeon), summing to 50 s.", "Together these used 54 vCPU-minutes."]}}